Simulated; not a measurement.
{"formula": "HfSiO4", "space_group": "I4_1/a", "property": "surface energy and band edges", "of": {"face": "(1 0 1)", "termination": "O, with Si at 0.35 Å, O at 0.72 Å, O at 1.13 Å and HfO at 1.39 Å beneath it as cut"}, "method": {"name": "r²SCAN on a slab, with HSE06 for the band edges that are marked so", "program": "dft", "known_error": "In our tests on ten faces, ionisation energies were on average 0.4 eV off in HSE06 and 0.8 in r²SCAN, and up to 1.1 and 1.7 too low (MgO), and seven faces' affinities 0.3 and 0.4 eV off on average, and up to 0.9 and 1.2; the surface energy is untested."}, "notes": ["The band edges are the crystal's own, and leave out the face's states in the gap.", "The cut breaks 7.4 Hf–O (2.13 Å) and 7.4 Si–O (1.65 Å) bonds per nm², for the two new faces together.", "The slab is bare and stoichiometric. A learned potential (PET-OMat) chose its cut and starting positions, from which r²SCAN relaxed it, with its middle held. A reconstruction may have been missed.", "The values leave out spin–orbit coupling.", "The remaining notes are on the crystal's structure and ground state.", "The gap in r²SCAN is typically 20 to 30% too narrow, by our tests."], "structure": {"origin_choice": 2, "cell": {"a": 4.72, "c": 10.461}, "sites": [["Hf", "4a", 0, 0.25, 0.125], ["Si", "4b", 0, 0.25, 0.625], ["O", "16f", 0.1577, 0.0103, 0.2975]], "relaxed_in": "r²SCAN", "starting_structure": "a calculated one from the Alexandria database", "slab": {"atoms": 60, "thickness_A": 21.5, "surface_cell": {"a": 4.72, "b": 6.2, "gamma": 112.4}}}, "values": {"surface_energy_J_per_m2": 1.87, "ionisation_energy_eV": 8.46, "electron_affinity_eV": 3.0, "ionisation_energy_hse06_eV": 9.3, "electron_affinity_hse06_eV": 2.57, "gap_at_face_eV": 4.66, "filled_surface_states_above_valence_top_eV": 0.8, "tensile_surface_stress_averaged_over_directions_N_per_m": -1.4, "outer_atoms_move_out_from_slab_middle_A": {"O": 0.01}}, "ground_state": {"method": "r²SCAN", "program": "dft", "energy_above_hull_meV_per_atom": 71, "magnetic_order": "none"}, "notes_on_the_results": {"notes": ["Relaxing forms new Si–O bonds of 1.77 Å in place of severed ones.", "Another cut of this face gives 1.81 J/m².", "The remaining notes are on the crystal's structure and ground state.", "The crystal lies 71 meV per atom above another structure of this formula, a measured one (COD 9000852) in space group I4_1/amd."]}, "run_times": {"this_property": ["The learned potential PET-OMat, first guess at the structure, which DFT may not use (12 atoms): 8 s on 4 vCPUs (AMD EPYC).", "The learned potential PET-OMat, screening and relaxations of candidate slabs, 3 runs (at most 128 atoms): from 2.4 min (1 face) to 8.8 min (12 faces) on 16 vCPUs (AMD EPYC), summing to 15 min.", "r²SCAN relaxation in a fixed cell, 8 runs (cell with vacuum): from 14 s (24 atoms, 16 k-points, 4 steps) to 68 s (36 atoms, 12 k-points, 6 steps) on 16 vCPUs (Intel Xeon), summing to 4.3 min.", "r²SCAN single point, 8 runs: from 6 s (12 atoms, 5×5×5 k-mesh) to 20 s (24 atoms, 25 k-points, cell with vacuum) on 4 vCPUs (Intel Xeon), summing to 1.8 min.", "r²SCAN single point, 7 runs (cell with vacuum): from 14 s (36 atoms, 25 k-points) to 1.9 min (72 atoms, 16 k-points) on 16 vCPUs (Intel Xeon), summing to 4.8 min.", "r²SCAN single point with band energies, 4 runs (cell with vacuum): from 40 s to 2.8 min (both of those: 60 atoms, 20 k-points, bands at 29 k-points) on 16 vCPUs (Intel Xeon), summing to 5.8 min.", "r²SCAN single point with band energies, 2 runs (12 atoms, bands at 1 k-point): 4 s (4×4×4 k-mesh) and 4 s (75 k-points) on 4 vCPUs (Intel Xeon).", "HSE06 single point with band energies (12 atoms, 4×4×4 k-mesh, bands at 3 k-points): 15 s on 16 vCPUs (AMD EPYC).", "HSE06 single point, 4 runs (cell with vacuum): from 20 s (24 atoms, 9 k-points) to 45 s (48 atoms, 4 k-points) on 16 vCPUs (Intel Xeon), summing to 2.1 min.", "Together these used 8.8 vCPU-hours.", "These runs were for 4 cuts of its faces together."]}}